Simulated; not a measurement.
{"formula": "Li6O(PO4)Br", "space_group": "F-43m", "property": "refractive index and optical absorption", "method": {"name": "r²SCAN by independent particles, moved to HSE06's gap, without excitons, local fields, phonons or spin–orbit coupling", "program": "dft", "known_error": "In our tests on 54 crystals with direct gaps over 1.2 eV, it missed the refractive index measured below the gap by 3% on average, while Abbe numbers were about a quarter too high, and absorption near the edge was often only half the measured."}, "notes": ["The onsets share the error of HSE06's gap. In our tests on 19 crystals other than halides to which it gave over 6 eV, HSE06 missed the measured gap, mostly an edge of absorption, by 0.65 eV on average, and was usually too narrow.", "The remaining notes are on the crystal's structure and ground state.", "The gap in r²SCAN is typically 20 to 30% too narrow, by our tests."], "structure": {"cell": {"a": 8.271}, "sites": [["Li", "24f", 0.2329, 0, 0], ["P", "4c", 0.25, 0.25, 0.25], ["O", "4a", 0, 0, 0], ["O", "16e", 0.3579, 0.3579, 0.3579], ["Br", "4d", 0.75, 0.75, 0.75]], "relaxed_in": "r²SCAN", "starting_structure": "a calculated one from the Materials Project"}, "values": {"refractive_index_at_long_wavelengths": 1.65, "electronic_permittivity": 2.72, "refractive_index_at_589_nm": 1.67, "abbe_number": 58, "onset_of_direct_absorption_at_1_per_μm_eV": 7.08, "onset_above_band_gap_eV": 0.01, "onset_of_direct_absorption_at_10_per_μm_eV": 8.05, "direct_absorption_at_589_nm_per_μm": 0, "efficiency_of_an_ideal_solar_cell_0.5_μm_thick_by_direct_absorption_percent": 0.0}, "ground_state": {"method": "r²SCAN", "program": "dft", "energy_above_hull_meV_per_atom": 0, "magnetic_order": "none"}, "notes_on_the_results": {"notes": ["Every transition is moved up by 0.91 eV, which makes the least direct gap 7.07 eV, as in HSE06. That is also its band gap.", "The transition across r²SCAN's least direct gap, at Γ, is allowed: its Kane energy 2|p|²/m is 5.01 eV, as a mean over polarisations. That is summed over the 3 transitions within about 0.03 eV of the lowest.", "Up to 14 eV, the mean ε₂, smoothed, has peaks of 4.6 at 9.4 eV, 4.8 at 10.2 eV, 4.9 at 11.2 eV and 4.4 at 12.3 eV."]}, "run_times": {"this_property": ["HSE06 single point with band energies (13 atoms, 4×4×4 k-mesh, bands at 1 k-point): 13 s on 16 vCPUs (AMD EPYC).", "r²SCAN single point with independent-particle optics, 2 runs (13 atoms, 5×5×5 k-mesh): 5 s (1 k-point for the optics, 25 empty bands) and 24 s (36 empty bands) on 4 vCPUs (AMD EPYC).", "Together these used 5.4 vCPU-minutes."]}}